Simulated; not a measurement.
{"formula": "Tl3AsSe3", "space_group": "R3m", "property": "formation and cohesive energy", "units": {"formation energy": "eV per atom", "cohesive energy": "eV per atom"}, "notes": ["These energies are for 0 K, without zero-point motion, and without spin–orbit coupling unless their method names it.", "The starting structure is a calculated one from the Materials Project, with 7 atoms in the primitive cell.", "A method without structure_from relaxed the crystal itself. Its time sums all of its runs on this crystal, with any search of magnetic orders. A method with structure_from starts from that ground state, whose runs its time leaves out, and so does one with relaxed_again_from, which then relaxes the crystal by its own method. Runs on elements and free atoms, which many crystals share, are mostly left out too. Machines differ, so like runs' times can differ severalfold. K-points are counted before symmetry."], "caution": "Some of these results are doubtful; see the notes after them.", "calculated": {"the local density approximation": [{"method": "LDA", "program": "our DFT code", "notes": ["Its PAW files were made for PBE, and in tests two programs' LDA formation energies typically differed by 0.01 eV per atom, and by 0.02 in oxides."], "values": {"formation energy": -0.236}, "vCPU_hours": 0.18, "longest_run": "Our DFT code, LDA relaxation (7 atoms, 208 k-points, 7 steps): 66 s on 4 vCPUs (Intel Xeon)"}], "GGAs": [{"method": "AM05", "program": "VASP 6.6.1", "values": {"formation energy": -0.278}}, {"method": "BLYP", "program": "our DFT code", "caution": "Some of these results are doubtful; see the notes after them.", "values": {"formation energy": -0.364}, "vCPU_hours": 0.18, "longest_run": "Our DFT code, BLYP relaxation (7 atoms, 100 k-points, 23 steps): 1.7 min on 4 vCPUs (AMD EPYC)"}, {"method": "PBE", "program": "VASP 6.6.1", "values": {"formation energy": -0.317}}, {"method": "PBE", "program": "our DFT code", "values": {"formation energy": -0.317}, "vCPU_hours": 0.23, "longest_run": "Our DFT code, PBE relaxation (7 atoms, 6×6×6 k-mesh, 6 steps): 83 s on 4 vCPUs (Intel Xeon)"}, {"method": "PBEsol", "program": "our DFT code", "values": {"formation energy": -0.263}, "vCPU_hours": 0.12, "longest_run": "Our DFT code, PBEsol relaxation (7 atoms, 6×6×6 k-mesh, 6 steps): 30 s on 4 vCPUs (AMD EPYC)"}, {"method": "PBEsol", "program": "VASP 6.6.1", "values": {"formation energy": -0.262}}, {"method": "revPBE", "program": "our DFT code", "caution": "Some of these results are doubtful; see the notes after them.", "values": {"formation energy": -0.317}, "vCPU_hours": 0.25, "longest_run": "Our DFT code, revPBE relaxation (7 atoms, 100 k-points, 17 steps): 2.3 min on 4 vCPUs (Intel Xeon)"}, {"method": "RPBE", "program": "our DFT code", "caution": "Some of these results are doubtful; see the notes after them.", "values": {"formation energy": -0.329}, "vCPU_hours": 0.3, "longest_run": "Our DFT code, RPBE relaxation (7 atoms, 100 k-points, 26 steps): 3.6 min on 4 vCPUs (Intel Xeon)"}], "GGAs with dispersion forces": [{"method": "BEEF-vdW", "program": "VASP 6.6.1", "values": {"formation energy": -0.352}}, {"method": "optB86b-vdW", "program": "VASP 6.6.1", "values": {"formation energy": -0.301}}, {"method": "optB88-vdW", "program": "VASP 6.6.1", "values": {"formation energy": -0.323}}, {"method": "PBE+D3", "program": "our DFT code", "values": {"formation energy": -0.293}, "vCPU_hours": 0.16, "longest_run": "Our DFT code, PBE+D3 relaxation (7 atoms, 100 k-points, 10 steps): 69 s on 4 vCPUs (Intel Xeon)"}, {"method": "rev-vdW-DF2", "program": "VASP 6.6.1", "values": {"formation energy": -0.301}}, {"method": "revPBE+D3", "program": "our DFT code", "values": {"formation energy": -0.294}, "vCPU_hours": 0.14, "longest_run": "Our DFT code, revPBE+D3 relaxation (7 atoms, 6×6×6 k-mesh, 5 steps): 46 s on 4 vCPUs (Intel Xeon)"}, {"method": "rVV10", "program": "VASP 6.6.1", "values": {"formation energy": -0.301}}, {"method": "vdW-DF-cx", "program": "VASP 6.6.1", "values": {"formation energy": -0.282}}, {"method": "vdW-DF2", "program": "VASP 6.6.1", "values": {"formation energy": -0.374}}, {"method": "vdW-DF3-opt2", "program": "VASP 6.6.1", "values": {"formation energy": -0.294}}], "meta-GGAs": [{"method": "LAK", "program": "VASP 6.6.1", "values": {"formation energy": -0.437}}, {"method": "MS2", "program": "VASP 6.6.1", "values": {"formation energy": -0.278}}, {"method": "OFR2", "program": "VASP 6.6.1", "notes": ["In our tests this functional took one or more elements, which it isn't run on, to energies that seem too low by over 0.1 eV per atom. A compound could do the same."], "values": {"formation energy": -0.331}}, {"method": "revTPSS", "program": "VASP 6.6.1", "notes": ["In our tests this functional took one or more elements, which it isn't run on, to energies that seem too low by over 0.1 eV per atom. A compound could do the same."], "values": {"formation energy": -0.309}}, {"method": "r²SCAN", "program": "our DFT code", "values": {"formation energy": -0.384, "cohesive energy": 2.77}, "vCPU_hours": 0.17, "longest_run": "Our DFT code, r²SCAN relaxation (7 atoms, 6×6×6 k-mesh, 7 steps): 61 s on 4 vCPUs (AMD EPYC)"}, {"method": "r²SCAN", "program": "VASP 6.6.1", "values": {"formation energy": -0.385, "cohesive energy": 2.77}}, {"method": "r²SCAN", "program": "ABINIT 10.8.3", "values": {"formation energy": -0.389}}, {"method": "r²SCAN+D3", "program": "our DFT code", "values": {"formation energy": -0.376}, "vCPU_hours": 0.32, "longest_run": "Our DFT code, r²SCAN+D3 relaxation (7 atoms, 6×6×6 k-mesh, 5 steps): 75 s on 4 vCPUs (Intel Xeon)"}, {"method": "r²SCAN+rVV10", "program": "our DFT code", "values": {"formation energy": -0.369, "cohesive energy": 2.97}, "vCPU_hours": 0.4, "longest_run": "Our DFT code, r²SCAN+rVV10 relaxation (7 atoms, 100 k-points, 9 steps): 2.4 min on 4 vCPUs (Intel Xeon)"}, {"method": "r²SCAN-L", "program": "VASP 6.6.1", "notes": ["In our tests this functional took one or more elements, which it isn't run on, to energies that seem too low by over 0.1 eV per atom. A compound could do the same."], "values": {"formation energy": -0.397}}, {"method": "SCAN", "program": "VASP 6.6.1", "values": {"formation energy": -0.337}}, {"method": "r²SCAN+rVV10, corrected for spin–orbit coupling", "program": "our DFT code", "structure_from": "r²SCAN+rVV10", "spin_orbit_shift_from": {"formation energy": "r²SCAN+rVV10+SOC in our DFT code"}, "values": {"formation energy": -0.315}, "vCPU_hours": 0.098, "longest_run": "Our DFT code, r²SCAN+rVV10+SOC single point with band energies (7 atoms, 4×4×4 k-mesh, bands at 9 k-points): 22 s on 16 vCPUs (Intel Xeon)"}, {"method": "r²SCAN, corrected for spin–orbit coupling", "program": "our DFT code", "structure_from": "r²SCAN", "spin_orbit_shift_from": {"formation energy": "r²SCAN+SOC in our DFT code"}, "values": {"formation energy": -0.329}, "vCPU_hours": 0.033, "longest_run": "Our DFT code, r²SCAN+SOC single point with band energies (7 atoms, 28 k-points, bands at 8 k-points): 30 s on 4 vCPUs (AMD EPYC)"}], "hybrid functionals": [{"method": "B3LYP", "program": "our DFT code", "caution": "Some of these results are doubtful; see the notes after them.", "values": {"formation energy": -0.404}, "vCPU_hours": 1.8, "longest_run": "Our DFT code, B3LYP relaxation (7 atoms, 3×3×3 k-mesh, 15 steps): 3.0 min on 16 vCPUs (AMD EPYC)"}, {"method": "HSE06", "program": "our DFT code", "values": {"formation energy": -0.346}, "vCPU_hours": 3.7, "longest_run": "Our DFT code, HSE06 single point with band energies (7 atoms, 80 k-points, bands at 4 k-points): 8.6 min on 16 vCPUs (AMD EPYC)"}, {"method": "HSE06", "program": "VASP 6.6.1", "values": {"formation energy": -0.354}}, {"method": "HSE06+D3", "program": "our DFT code", "values": {"formation energy": -0.325}, "vCPU_hours": 2.2, "longest_run": "Our DFT code, HSE06 single point (7 atoms, 100 k-points): 4.5 min on 16 vCPUs (AMD EPYC)"}, {"method": "HSEsol", "program": "our DFT code", "values": {"formation energy": -0.319}, "vCPU_hours": 2.6, "longest_run": "Our DFT code, HSEsol single point with band energies (7 atoms, 100 k-points, bands at 1 k-point): 4.9 min on 16 vCPUs (AMD EPYC)"}, {"method": "PBE0", "program": "our DFT code", "values": {"formation energy": -0.361}, "vCPU_hours": 2.4, "longest_run": "Our DFT code, PBE0 single point with band energies (7 atoms, 80 k-points, bands at 3 k-points): 5.8 min on 16 vCPUs (AMD EPYC)"}, {"method": "r²SCAN0", "program": "our DFT code", "values": {"formation energy": -0.416}, "vCPU_hours": 1.3, "longest_run": "Our DFT code, r²SCAN relaxation (7 atoms, 6×6×6 k-mesh, 12 steps): 3.1 min on 4 vCPUs (Intel Xeon)"}, {"method": "r²SCANh", "program": "our DFT code", "values": {"formation energy": -0.397}, "vCPU_hours": 2.9, "longest_run": "Our DFT code, r²SCANh single point with band energies (7 atoms, 80 k-points, bands at 3 k-points): 6.7 min on 16 vCPUs (AMD EPYC)"}, {"method": "HSE06, corrected for spin–orbit coupling", "program": "our DFT code", "structure_from": "HSE06", "spin_orbit_shift_from": {"formation energy": "r²SCAN+SOC in our DFT code"}, "values": {"formation energy": -0.291}, "vCPU_hours": 0.38, "longest_run": "Our DFT code, HSE06+SOC single point with band energies (7 atoms, 3×3×3 k-mesh, bands at 1 k-point): 74 s on 16 vCPUs (AMD EPYC)"}]}, "notes_on_the_results": {"notes_on_several_methods": [{"methods": ["BLYP", "revPBE", "RPBE", "B3LYP"], "note": "Its relaxation moved far from the starting structure, so its bonding may differ from the real crystal's."}, {"methods": ["r²SCAN", "r²SCAN, corrected for spin–orbit coupling"], "note": "Its formation energy is from hcp Tl (space group P6_3/mmc), black As (space group Cmce, not its usual form) and trigonal Se (space group P3_121)."}]}}